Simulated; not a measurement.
{"property": "XPS core-level shifts at a defect", "host": "wurtzite AlN", "formula": "AlN", "space_group": "P6_3mc", "defect": "Ga on a site of Al next to S on a site of N", "symbol": "Ga_Al–S_N(-1)", "charge": -1, "series": ["Core-level shifts of Ga in wurtzite AlN", "Core-level shifts of S in wurtzite AlN", "Core-level shifts of the host's atoms around a guest on a site of Al next to S on a site of N in wurtzite AlN"], "method": "Every value is calculated by DFT, and not measured, in the plane-wave PAW program VASP 6.6.1. The cell has 160 sites, on a lattice from r²SCAN in our DFT code, with one mean-value k-point, a cutoff of 410 eV, a finer grid for the density than usual and the PAW files Al_GW, Ga_d_GW, N and S_GW. The start is the lowest state of this charge in an earlier search of many sites, shapes and spins, in r²SCAN and HSE06. Its relaxation is in the meta-GGA r²SCAN, as a closed shell. That state's bonds, charges and core levels are used to choose at most three atoms, within 5.5 Å of the defect. On that structure, r²SCAN, the screened hybrid HSE06 and the GGA PBEsol give each one's binding energy as the difference of two total energies (ΔSCF), without and with a whole core hole. Its electron leaves the cell, the valence electrons relax, and the atoms and the other core electrons are held. The hole has no spin, and there is no spin–orbit coupling. Such an energy holds a constant of the PAW file, so only its shift is given, from a reference in the same supercell. Our own code aligns each cell with the perfect one by its far atoms' core levels, and takes out the potential of a charged defect's images, as Kumagai and Oba's point charges (Phys. Rev. B 89, 195205) in the crystal's calculated static permittivity. Bader charges are from critic2, with the smooth valence density summed in the whole density's basins, so they can differ from all-electron ones. The warm-ups start from neutral atoms' density, which in a charged cell draws a harmless warning from VASP's mixer (BRMIX).", "definitions": "A positive shift is to a higher binding energy. It's that between two peaks of one sample, with one Fermi level, in the limit of few defects. A defect that moves the Fermi level also moves all the peaks together, which isn't counted. A charged defect's own potential is counted, with no screening by free carriers or by a nearby defect of the other sign. The initial-state part is from the Kohn–Sham core level in the ground state, and the screening part is the rest, which is negative where the electrons screen the hole better than at the reference. The final state is the one that an SCF with a closed shell reached, and there are no satellites, widths or intensities. Few atoms lie beside a dilute defect, so a shift doesn't show that its peak could be seen. A small v is a vacancy.", "lab_check": "This method missed its lab check, whose mark was a mean miss of 25%. On 36 shifts of a host's atom with one or two known bonds changed, r²SCAN's mean miss was 0.63 eV, or 56% of the measured shifts' mean size (59% in HSE06 and 52% in PBEsol). Of the 34 that were measured at 0.3 eV or more, it gave 33 the right sign and 1 almost no shift, but it gave the smaller shift of Si–H in silicon the wrong sign. All are lines of O, C, Si, Ge or As, so no metal's line was checked, and none was measured at a lone defect in a bulk crystal. They are of the same bond at a surface, at an interface or in a film, where its strain, screening and charge differ. Our shift was too large in 13 of the 14 where our defect was charged (mostly O–H), and too small in 15 of the 22 where it was neutral. On 6 shifts between two forms of a guest, mostly in heavily doped or implanted samples, r²SCAN's mean miss was 2.55 eV (89%), with every sign right. Most of that miss is from two shifts in SiO₂ between forms of opposite charge, which it made about 2.5 times too large.", "known_error": "In our tests in r²SCAN, a cell about twice as large moved 35 shifts at 16 charged defects by a mean 0.02 eV (1.5% of their mean size) and at most 0.08, and 12 shifts at 6 neutral ones by a mean 0.04 eV (6%) and at most 0.15, at a deep defect in silicon. A cutoff of 600 eV with harder PAW files for the light elements moved 20 shifts by a mean 0.01 eV (0.7%). Like atoms' core levels in the perfect cells differ by up to 0.04 eV, and mostly by under 0.01, so a shift of under 0.1 eV means little. Searching 61 defects again, with three times the random moves, found a lower state at 7 of their 183 stable charges (4%).", "notes": ["In our tests on a few gas molecules, the frozen core of this PAW file for S made S 2p shifts about 6% larger than all-electron ΔSCF's in PySCF.", "In our tests on a few gas molecules, the frozen core of this PAW file for Al put two Al 2p shifts a mean 0.15 eV (12%) off all-electron ΔSCF's in PySCF."], "lines": [{"line": "Ga 2p", "atom": "Ga1", "which": "the defect's own Ga", "neighbours_in_r²SCAN": "3 N at 2.06 to 2.08 Å, 1 S at 2.44 Å and 2 Al at 2.44 to 2.45 Å", "Bader_charge_in_r²SCAN_e": 0.45, "against": "the line of Ga_Al(0) in the same crystal", "shift_eV": {"r²SCAN": -1.73, "HSE06": -1.73, "PBEsol": -1.63}, "agreement_between_methods": "The three methods agree on the sign. They span 0.10 eV, or 6% of their mean size.", "parts_in_r²SCAN_eV": {"initial_state": -1.29, "screening": -0.44}, "alignment_and_images_included_in_r²SCAN_eV": -0.32, "reference_sites_in_r²SCAN": [{"neighbours": "4 N at 1.94 to 1.95 Å", "Bader_charge_e": 1.6}]}, {"line": "S 2p", "atom": "S2", "which": "the defect's own S", "neighbours_in_r²SCAN": "3 Al at 2.21 to 2.24 Å and 1 Ga at 2.44 Å", "Bader_charge_in_r²SCAN_e": -1.59, "against": "the line of S_N(+1) in the same crystal", "shift_eV": {"r²SCAN": -1.22, "HSE06": -1.21, "PBEsol": -1.18}, "agreement_between_methods": "The three methods agree on the sign. They span 0.04 eV, or 3% of their mean size.", "parts_in_r²SCAN_eV": {"initial_state": -1.07, "screening": -0.15}, "alignment_and_images_included_in_r²SCAN_eV": -0.8, "reference_sites_in_r²SCAN": [{"neighbours": "4 Al at 2.21 to 2.26 Å", "Bader_charge_e": -1.69}]}, {"line": "Al 2p", "atom": "Al7", "which": "the Al whose bonds the defect changes most, or one of several such, which is on or near a site of its own, 2.2 Å from the nearest part of the defect", "neighbours_in_r²SCAN": "3 N at 1.85 to 1.86 Å and 1 S at 2.21 Å", "Bader_charge_in_r²SCAN_e": 2.39, "against": "the line of Al in the perfect crystal", "shift_eV": {"r²SCAN": -0.18, "HSE06": -0.15, "PBEsol": -0.2}, "agreement_between_methods": "The three methods agree on the sign. They span 0.05 eV, or 28% of their mean size.", "parts_in_r²SCAN_eV": {"initial_state": -0.05, "screening": -0.13}, "alignment_and_images_included_in_r²SCAN_eV": -0.3, "reference_sites_in_r²SCAN": [{"neighbours": "4 N at 1.89 to 1.90 Å", "Bader_charge_e": 2.41}]}], "structure_in_r²SCAN": {"shape": "One Ga lies 0.73 Å from a 4-fold site of Al, with 3 N at 2.06 to 2.08 Å, 1 S at 2.44 Å and 2 Al at 2.44 to 2.45 Å. One S lies on a 4-fold site of N, with 3 Al at 2.21 to 2.24 Å and 1 Ga at 2.44 Å. Those two atoms are 2.44 Å apart.", "largest_force_eV_per_Å": 0.03, "triplet_above_the_closed_shell_at_this_structure_and_k_point_eV": 1.77, "nearest_and_most_shifted_atoms": {"columns": "atom, x, y and z (Å from the defect's middle), Bader charge (e), and initial-state shift (eV; Al 2p, Ga 2p, N 1s and S 2p) from its own site in the perfect crystal, or for one of the defect's own atoms from its reference", "rows": ["Ga1 0.999 0.574 0.404 +0.45 -1.29", "S2 -0.999 -0.574 -0.404 -1.59 -1.07", "N3 0.321 2.258 -0.580 -2.24 -1.34", "N4 0.360 0.212 2.339 -2.26 -0.90", "N5 2.120 -0.863 -0.595 -2.24 -1.40", "Al6 -1.132 -2.681 0.236 +2.39 -0.02", "Al7 -2.893 0.360 0.244 +2.39 -0.05", "Al8 -1.126 -0.650 -2.640 +2.40 +0.01", "Al9 3.411 0.291 0.187 +2.40 -0.83", "Al10 1.969 2.811 0.190 +2.40 -0.83", "Al11 1.969 -0.661 2.690 +2.41 -0.51", "Al12 0.409 2.040 2.701 +2.41 -0.51", "Al13 -1.187 -0.683 2.686 +2.41 -0.47", "N14 3.551 0.215 2.126 -2.42 -0.66", "N15 1.963 2.963 2.129 -2.42 -0.64", "N16 0.444 0.253 -3.021 -2.41 -0.43", "N17 3.596 2.072 -0.504 -2.42 -0.91", "Al18 1.977 -0.697 -2.396 +2.41 -0.75", "Al19 1.975 -2.506 0.134 +2.41 -0.74"]}, "references": {"Ga_Al(0)": "One Ga lies on a 4-fold site of Al, with 4 N at 1.94 to 1.95 Å.", "S_N(+1)": "One S lies on a 4-fold site of N, with 4 Al at 2.21 to 2.26 Å."}, "primitive_cell_Å": ["3.1071 0.0000 0.0000", "-1.5536 2.6908 0.0000", "0.0000 0.0000 4.9789"], "supercell_matrix": [[-4, 0, 0], [1, -2, 2], [2, 5, 0]], "nearest_image_Å": 12.4}, "run_times": ["r²SCAN relaxation in VASP, with core levels and a triplet's single point, 3 runs (160 atoms): 346 to 936 s each on 16 vCPUs (AMD EPYC).", "r²SCAN relaxation of the perfect cell in VASP, with core levels (160 atoms): 212 s on 16 vCPUs (AMD EPYC).", "r²SCAN single point in VASP, and its Bader charges in critic2, 4 runs (160 atoms): 340 to 674 s each on 16 vCPUs (AMD EPYC, Intel Xeon).", "r²SCAN single points without a core hole and with each, in VASP, from a semilocal warm-up, 5 runs (160 atoms): 285 to 768 s each on 16 vCPUs (AMD EPYC, Intel Xeon).", "HSE06 single point without a core hole, in VASP, from a semilocal warm-up, 4 runs (160 atoms): 625 to 705 s each on 16 vCPUs (AMD EPYC, Intel Xeon).", "HSE06 single point with a core hole, in VASP, from a semilocal warm-up, 7 runs (160 atoms): 332 to 697 s each on 16 vCPUs (AMD EPYC, Intel Xeon).", "PBEsol single points without a core hole and with each, in VASP, from a semilocal warm-up, 5 runs (160 atoms): 110 to 321 s each on 16 vCPUs (AMD EPYC).", "PBEsol single point without a core hole, in VASP, from a semilocal warm-up (160 atoms): 184 s on 16 vCPUs (AMD EPYC)."]}